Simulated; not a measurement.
{"formula": "CoSO4", "space_group": "I-4", "property": "magnetic ground state among collinear orders", "method": {"name": "r²SCAN+U (U = 2.3 eV on Co)", "program": "dft", "known_error": "On oxides and halides with a U in our tests, it told rightly whether a magnet has a net moment or is an antiferromagnet in 158 of 184, missed measured ordered moments by 0.3 μB on average, and gave an order to 10 of 11 that really have none. Its competing phases and elements may have used any of our builds. Put on one zero, their energies agreed within 0.13 meV per atom in nine of ten, but about one magnetic run in fifty ended in another state."}, "notes": ["The moments are spins alone, and a site's is that within a sphere whose radius is about 0.4 of its atom's shortest bond.", "In our tests on oxides, the gap in r²SCAN with a U missed measured ones by 0.5 eV on average, and was about as often too wide as too narrow."], "caution": "Some of these results are doubtful; see the notes after them.", "values": {"magnetic_order": "antiferromagnetic", "kind_of_order_is_decided_in_this_method": true, "net_moment_μB_per_formula_unit": 0.0, "site_moments_μB": {"Co": [2.54, -2.54]}, "list_of_orders": [{"order": "the ground state's order (spins opposed in none of the Co–Co pairs at 5.02 Å, all at 5.09 Å and none at 7.30 Å)", "energy_meV_per_magnetic_atom": -1.4}, {"order": "spins opposed in all of the Co–Co pairs at 5.02 Å, half at 5.09 Å and none at 7.30 Å", "energy_meV_per_magnetic_atom": -1.0}, {"order": "spins opposed in all of the Co–Co pairs at 5.02 Å, half at 5.09 Å and all at 7.30 Å", "energy_meV_per_magnetic_atom": -1.0}, {"order": "spins opposed in half of the Co–Co pairs at 5.02 Å, half at 5.09 Å and all at 7.30 Å", "energy_meV_per_magnetic_atom": -0.9}, {"order": "parallel spins", "energy_meV_per_magnetic_atom": 0}]}, "structure": {"cell": {"a": 5.022, "c": 7.3}, "sites": [["Co", "2a", 0, 0, 0], ["S", "2c", 0, 0.5, 0.25], ["O", "8g", 0.1958, 0.3549, 0.364]], "relaxed_in": "r²SCAN+U (U = 2.3 eV on Co)", "starting_structure": "a calculated one from the Open Quantum Materials Database"}, "ground_state": {"method": "r²SCAN+U", "program": "dft", "energy_above_hull_meV_per_atom": 49}, "notes_on_the_results": {"notes": ["By their coarse meshes of k-points, the list's energies can be several meV off.", "The crystal lies 49 meV per atom above another structure of this formula, one from the Materials Project in space group Cmcm.", "Spins are parallel out to 5.02 Å, and opposed in all of the Co–Co pairs at 5.09 Å and in none at 7.10 Å. The spins form alternating (001) layers, 3.7 Å apart.", "This is the lowest state found from 11 collinear starts. The list's distances and energies, per Co, are from rougher runs with fewer k-points, on the structure relaxed from parallel spins. With the full k-points, and relaxed only where that promised a gain, this state lies 1.4 meV per Co below parallel spins. Relaxing this order promised next to no gain, so its structure is the one to which the parallel start relaxed. The list leaves out further states, from −0.7 up.", "The electrons with a U may settle in several states, and this is the lowest that a search found in this cell."]}}